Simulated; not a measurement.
{"formula": "Ca2V2O7", "space_group": "C2/m", "property": "Seebeck coefficient against doping and temperature", "of": {"carriers": "holes"}, "method": {"name": "Boltzmann equation at a constant relaxation time, on r²SCAN's bands with spin–orbit coupling", "program": "The DFT code and BoltzTraP2 26.3.1", "known_error": "In our only tests with gaps over 1 eV in r²SCAN, on three oxides and TiCoSb, whose gaps reach 2.2 eV, it fell short of all 14 measured coefficients, typically by a third."}, "notes": ["BoltzTraP2 interpolated the bands from 129 k-points that symmetry leaves distinct, and misses further points near the edges by about 2 meV.", "Each mass is that of one parabolic band with as many holes and the same conductivity or Seebeck coefficient.", "The values without an axis are for grains of all orientations side by side. In so low a symmetry the axes are the conductivity's principal ones, which are found anew at each doping and temperature.", "While one sign of carrier conducts, the coefficient depends on how the relaxation time changes with energy, and not on its length. The second set of values has scattering in proportion to the density of states, which in doped crystals missed measurements by more, nearly always falling short, and sometimes had the wrong sign.", "Doping only moves the Fermi level in the static crystal's bands, which is crude at 10²¹ per cm³. Phonon drag and polarons are left out, and whether the crystal can be so doped or so heated isn't calculated.", "The remaining notes are on the crystal's structure and ground state.", "In our tests on thirteen oxides of pentavalent V, the gap in r²SCAN was from 13% narrower than the measured one to 30% wider, and more often wider."], "caution": "Some of these results are doubtful; see the notes after them.", "values": {"net_doping_per_cm3": [1e+18, 1e+19, 1e+20, 1e+21], "seebeck_coefficient_microvolt_per_K": {"300 K": [740, 541, 344, 159], "600 K": [819, 621, 423, 228], "900 K": [862, 663, 465, 268]}, "seebeck_coefficient_with_scattering_by_density_of_states_microvolt_per_K": {"300 K": [676, 478, 282, 102], "600 K": [766, 567, 370, 176], "900 K": [821, 623, 425, 230]}, "seebeck_coefficient_by_axis_microvolt_per_K": {"best conducting": {"300 K": [728, 530, 334, 157], "600 K": [818, 619, 422, 228], "900 K": [860, 662, 463, 266]}, "second": {"300 K": [743, 545, 347, 155], "600 K": [826, 628, 430, 233], "900 K": [867, 669, 470, 273]}, "third": {"300 K": [762, 563, 365, 168], "600 K": [815, 617, 419, 223], "900 K": [860, 661, 463, 266]}}, "conductivity_over_relaxation_time_1e18_per_ohm_m_s": {"300 K": [0.0061, 0.061, 0.6, 5.4], "600 K": [0.0039, 0.039, 0.39, 3.6], "900 K": [0.0028, 0.028, 0.27, 2.6]}, "conductivity_over_relaxation_time_by_axis_1e18_per_ohm_m_s": {"best conducting": {"300 K": [0.0095, 0.095, 0.93, 8.0], "600 K": [0.0059, 0.059, 0.59, 5.5], "900 K": [0.0041, 0.041, 0.41, 3.9]}, "second": {"300 K": [0.0046, 0.046, 0.45, 4.2], "600 K": [0.003, 0.03, 0.3, 2.8], "900 K": [0.0022, 0.022, 0.21, 2.0]}, "third": {"300 K": [0.0041, 0.041, 0.41, 3.9], "600 K": [0.0029, 0.029, 0.29, 2.7], "900 K": [0.002, 0.02, 0.2, 1.9]}}, "fermi_level_below_the_valence_band_top_eV": {"300 K": [-0.16, -0.1, -0.04, 0.03], "600 K": [-0.39, -0.27, -0.15, -0.02], "900 K": [-0.64, -0.46, -0.28, -0.09]}, "conductivity_mass_in_electron_masses": {"300 K": [4.6, 4.6, 4.7, 5.3], "600 K": [7.1, 7.1, 7.2, 7.8], "900 K": [10, 10, 10, 11]}, "seebeck_mass_in_electron_masses": {"300 K": [6.7, 6.7, 6.7, 6.6], "600 K": [6.2, 6.2, 6.2, 6.1], "900 K": [5.8, 5.8, 5.8, 5.6]}, "highest_power_factor_over_relaxation_time_1e10_W_per_m_K2_s": {"300 K": 14, "600 K": 19, "900 K": 19}, "doping_at_that_power_factor_per_cm3": {"300 K": 9e+20, "600 K": 1e+21, "900 K": 1e+21}, "seebeck_coefficient_at_that_power_factor_microvolt_per_K": {"300 K": 168, "600 K": 228, "900 K": 268}, "gap_of_these_bands_eV": 3.61}, "structure": {"cell": {"a": 7.221, "b": 9.262, "c": 4.951, "beta": 102.31}, "sites": [["Ca", "4g", 0, 0.3054, 0], ["V", "4i", 0.225, 0, 0.4105], ["O", "2c", 0, 0, 0.5], ["O", "4i", 0.3864, 0, 0.7123], ["O", "8j", 0.2408, 0.1503, 0.2227]], "relaxed_in": "r²SCAN", "starting_structure": "a calculated one from the Alexandria database"}, "ground_state": {"method": "r²SCAN", "program": "dft", "energy_above_hull_meV_per_atom": 0, "magnetic_order": "none"}, "notes_on_the_results": {"notes": ["The bands have a gap of 3.61 eV, against a gap of 3.61 eV without spin–orbit coupling.", "Within 0.3 eV of their top, the valence bands have maxima at Γ (one valley), at the zone-boundary point k = (0, 0, 0.5) (one valley, 0.01 eV lower), at a point near k = (0.11, 0, 0.31) (2 valleys, 0.12 eV lower), at the zone-boundary point k = (0, 1, 0.5) (one valley, 0.22 eV lower) and further off at other points. Here k is in the reciprocal axes of the conventional cell. Valleys with a barrier of under 15 meV between them count as one.", "The highest power factor is sought among the dopings of 10¹⁷ to 10²¹ per cm³ that give the coefficient the carriers' own sign, and leave the Fermi level within 0.5 eV of the gap. At 600 and 900 K it is still rising at one of those limits."]}, "run_times": {"this_property": ["r²SCAN+SOC single point with band energies, 2 runs (11 atoms, 60 k-points): 18 s (bands at 85 k-points) and 20 s (bands at 84 k-points) on 16 vCPUs (AMD EPYC).", "BoltzTraP2, band interpolation and Boltzmann transport (11 atoms, 12 bands, 129 irreducible k-points): 8 s on 4 vCPUs (AMD EPYC).", "BoltzTraP2, band interpolation and search for valleys (11 atoms, 12 bands, 129 irreducible k-points): 4 s on 4 vCPUs (AMD EPYC).", "Together these used 11 vCPU-minutes."]}}